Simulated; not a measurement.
{"formula": "MoNi2Ir", "space_group": "I-4m2", "property": "Mössbauer parameters", "of": {"nucleus": "193Ir"}, "method": {"name": "r²SCAN", "program": "dft", "known_error": "These runs use's own PAW data, which differ from the ground state's."}, "notes": ["Spin–orbit coupling is left out, which can move the gradients at and beside Ir. In our tests it moved some heavy elements' by next to nothing, and Bi's in Bi₂Se₃ by over half."], "caution": "The crystal's structure or ground state is in some doubt; see the notes after the results.", "values": {"sites": {"Ir": {"isomer_shift_mm_per_s": 1.24, "quadrupole_splitting_mm_per_s": -0.71, "Vzz_1e21_V_per_m2": -4.63, "asymmetry": 0, "Vzz_axis": "along c"}}}, "structure": {"cell": {"a": 3.675, "c": 7.486}, "sites": [["Mo", "2a", 0, 0, 0], ["Ni", "2b", 0, 0, 0.5], ["Ni", "2c", 0, 0.5, 0.25], ["Ir", "2d", 0, 0.5, 0.75]], "relaxed_in": "r²SCAN", "starting_structure": "a calculated one from the Alexandria database"}, "ground_state": {"method": "r²SCAN", "program": "dft", "energy_above_hull_meV_per_atom": 15, "magnetic_order": "none"}, "notes_on_the_results": {"notes": ["The parameters are for atoms at rest. Velocities are for the γ ray of 73 keV. The splitting has the sign of eQVzz, for the ground level's tabulated quadrupole moment Q of +751 mb (Stone, IAEA, INDC(NDS)-0833, 2021).", "By Löwdin's projections in the DFT code, Ir's d orbitals hold 7.93 electrons, and dxy + dx²−y² − (dxz + dyz)/2 − dz² is +0.06, with z along the axis of Vzz. These counts move charge from anions to cations, so they compare only between sites with like neighbours, and to about 0.03 electron. A positive imbalance makes Vzz more positive, but uneven p orbitals, which aren't counted, often outweigh it.", "The isomer shift is against Ir metal, from the density at the nucleus by a straight line that is fitted to the measured shifts of 7 sites. So few sites make the known error itself unsure, and five of them are complex ions, which we calculated in salts of our own choice.", "The remaining notes are on the crystal's structure and ground state.", "The crystal lies 15 meV per atom above another structure of this formula, one from Alexandria in space group Pnma."]}, "run_times": {"this_property": ["r²SCAN single point with electric field gradients (4 atoms, 21,296 k-points): 81 s on 4 vCPUs (Intel Xeon).", "r²SCAN single point with electric field gradients on a coarser k-mesh as a check (4 atoms, 8,192 k-points): 1.7 min on 4 vCPUs (Intel Xeon).", "r²SCAN single point (4 atoms, 3,888 k-points): 21 s on 4 vCPUs (AMD EPYC).", "Together these used 14 vCPU-minutes."]}}